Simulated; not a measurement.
{"formula": "Ca6Si2O", "space_group": "P2_1/c", "property": "effective masses", "method": {"name": "r²SCAN without spin–orbit coupling or phonons, as the bare bands' conductivity masses, averaged over each edge's carriers at 300 K", "program": "The DFT code and BoltzTraP2 26.3.1", "known_error": "In our tests against HSE06 with spin–orbit coupling, r²SCAN's mean masses were 8% off for the electrons of 12 semiconductors and 13% off for the holes of nine, which were mostly too light."}, "notes": ["A carrier's mass is the harmonic mean over directions.", "The distance to the next band is the least at one k-point, among the states within 0.1 eV of the edge.", "Coordinates of k are in the reciprocal axes of the conventional cell."], "caution": "The crystal's structure or ground state is in some doubt; see the notes after the results.", "values": {"electron_mass_mₑ": 0.49, "electron_masses_by_direction_mₑ": {"normal to the ab plane": 0.33, "along a": 0.62, "along b": 0.65}, "electron_density_of_states_mass_mₑ": 0.54, "effective_density_of_conduction_states_at_300_K_per_cm3": 1e+19, "conduction_bottom_at": "Γ", "distance_to_the_next_conduction_band_eV": 0.0, "hole_mass_mₑ": 2.7, "hole_masses_by_direction_mₑ": {"along b": 2.3, "at 11° from the normal to the ab plane": 2.8, "at 11° from a": 3.1}, "hole_density_of_states_mass_mₑ": 3.0, "effective_density_of_valence_states_at_300_K_per_cm3": 1.3e+20, "valence_top_at": "zone-boundary point k = (0.5, 0, 0)", "distance_to_the_next_valence_band_eV": 0.0}, "structure": {"cell": {"a": 6.769, "b": 6.882, "c": 11.75, "beta": 125.12}, "sites": [["Ca", "4e", 0.1768, 0.0134, 0.2445], ["Ca", "4e", 0.238, 0.7159, 0.0353], ["Ca", "4e", 0.3201, 0.2035, 0.0363], ["Si", "4e", 0.2598, 0.0408, 0.7503], ["O", "2a", 0, 0, 0]], "relaxed_in": "r²SCAN", "starting_structure": "a calculated one from the Alexandria database"}, "ground_state": {"method": "r²SCAN", "program": "dft", "energy_above_hull_meV_per_atom": 67, "magnetic_order": "none"}, "notes_on_the_results": {"notes": ["The remaining notes are on the crystal's structure and ground state.", "In r²SCAN, a gap as narrow as this crystal's is often half the real one, or less."]}, "run_times": {"this_property": ["r²SCAN single point with band energies, 6 runs (18 atoms, 60 k-points): from 11 s (bands at 40 k-points) to 31 s (bands at 320 k-points) on 16 vCPUs (AMD EPYC), summing to 2.3 min.", "BoltzTraP2, band interpolation and Boltzmann transport (18 atoms, 7 bands, 775 irreducible k-points): 24 s on 4 vCPUs (Intel Xeon).", "Together these used 38 vCPU-minutes."]}}